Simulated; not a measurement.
{"formula": "YAgMo2O8", "space_group": "C2/m", "property": "Seebeck coefficient against doping and temperature", "of": {"carriers": "electrons"}, "method": {"name": "Boltzmann equation at a constant relaxation time, on r²SCAN's bands with spin–orbit coupling", "program": "The DFT code and BoltzTraP2 26.3.1", "known_error": "In our only tests with gaps over 1 eV in r²SCAN, on three oxides and TiCoSb, whose gaps reach 2.2 eV, it fell short of all 14 measured coefficients, typically by a third."}, "notes": ["BoltzTraP2 interpolated the bands from 172 k-points that symmetry leaves distinct, and misses further points near the edges by about 1 meV.", "Each mass is that of one parabolic band with as many electrons and the same conductivity or Seebeck coefficient.", "The values without an axis are for grains of all orientations side by side. In so low a symmetry the axes are the conductivity's principal ones, which are found anew at each doping and temperature.", "While one sign of carrier conducts, the coefficient depends on how the relaxation time changes with energy, and not on its length. The second set of values has scattering in proportion to the density of states, which in doped crystals missed measurements by more, nearly always falling short, and sometimes had the wrong sign.", "Doping only moves the Fermi level in the static crystal's bands, which is crude at 10²¹ per cm³. Phonon drag and polarons are left out, and whether the crystal can be so doped or so heated isn't calculated.", "The remaining notes are on the crystal's structure and ground state.", "r²SCAN puts Cu's and Ag's filled d levels too high, so such a compound's gap is typically 0.8 to 1.5 eV too narrow, and can close."], "caution": "Some of these results are doubtful; see the notes after them.", "structure": {"cell": {"a": 9.849, "b": 10.728, "c": 7.231, "beta": 127.52}, "sites": [["Ag", "4i", 0.1862, 0, 0.5108], ["Y", "4g", 0, 0.1906, 0], ["Mo", "4h", 0, 0.3301, 0.5], ["Mo", "4i", 0.2979, 0, 0.0311], ["O", "4i", 0.0623, 0, 0.8713], ["O", "4i", 0.4773, 0, 0.6644], ["O", "8j", 0.0477, 0.2323, 0.352], ["O", "8j", 0.1708, 0.3703, 0.0879], ["O", "8j", 0.2243, 0.375, 0.75]], "relaxed_in": "r²SCAN", "starting_structure": "a guess, made by putting other elements into another crystal's structure, and relaxing or resizing it with learned potentials"}, "values": {"net_doping_per_cm3": [1e+18, 1e+19, 1e+20, 1e+21], "seebeck_coefficient_microvolt_per_K": {"300 K": [-652, -454, -266, -105], "600 K": [-745, -547, -350, -159], "900 K": [-790, -592, -394, -199]}, "seebeck_coefficient_with_scattering_by_density_of_states_microvolt_per_K": {"300 K": [-540, -343, -158, -41], "600 K": [-664, -466, -271, -98], "900 K": [-727, -529, -331, -143]}, "seebeck_coefficient_by_axis_microvolt_per_K": {"best conducting": {"300 K": [-653, -456, -270, -103], "600 K": [-745, -546, -349, -158], "900 K": [-788, -590, -392, -197]}, "second": {"300 K": [-647, -450, -259, -104], "600 K": [-739, -541, -344, -152], "900 K": [-784, -585, -387, -192]}, "third": {"300 K": [-659, -462, -274, -113], "600 K": [-760, -562, -365, -177], "900 K": [-808, -610, -412, -218]}}, "conductivity_over_relaxation_time_1e18_per_ohm_m_s": {"300 K": [0.011, 0.11, 1.0, 7.7], "600 K": [0.0067, 0.066, 0.65, 5.5], "900 K": [0.0046, 0.046, 0.46, 4.0]}, "conductivity_over_relaxation_time_by_axis_1e18_per_ohm_m_s": {"best conducting": {"300 K": [0.015, 0.15, 1.4, 11], "600 K": [0.0093, 0.093, 0.91, 7.7], "900 K": [0.0064, 0.064, 0.63, 5.6]}, "second": {"300 K": [0.013, 0.13, 1.2, 8.5], "600 K": [0.0075, 0.075, 0.73, 6.0], "900 K": [0.005, 0.05, 0.5, 4.3]}, "third": {"300 K": [0.0048, 0.048, 0.46, 3.6], "600 K": [0.0032, 0.032, 0.31, 2.7], "900 K": [0.0024, 0.024, 0.24, 2.2]}}, "fermi_level_above_the_conduction_band_bottom_eV": {"300 K": [-0.12, -0.06, 0.0, 0.08], "600 K": [-0.33, -0.21, -0.09, 0.04], "900 K": [-0.56, -0.38, -0.2, -0.01]}, "conductivity_mass_in_electron_masses": {"300 K": [2.6, 2.6, 2.7, 3.7], "600 K": [4.2, 4.2, 4.3, 5.2], "900 K": [6.1, 6.1, 6.2, 7.0]}, "seebeck_mass_in_electron_masses": {"300 K": [3.4, 3.4, 3.6, 3.8], "600 K": [3.5, 3.5, 3.5, 3.3], "900 K": [3.3, 3.3, 3.3, 3.2]}, "highest_power_factor_over_relaxation_time_1e10_W_per_m_K2_s": {"300 K": 10, "600 K": 14, "900 K": 16}, "doping_at_that_power_factor_per_cm3": {"300 K": 4e+20, "600 K": 7e+20, "900 K": 1e+21}, "seebeck_coefficient_at_that_power_factor_microvolt_per_K": {"300 K": -161, "600 K": -187, "900 K": -199}, "gap_of_these_bands_eV": 2.53}, "ground_state": {"method": "r²SCAN", "program": "dft", "energy_above_hull_meV_per_atom": 0, "magnetic_order": "none"}, "notes_on_the_results": {"notes": ["The bands have a gap of 2.53 eV, against a gap of 2.57 eV without spin–orbit coupling.", "Within 0.3 eV of their bottom, the conduction bands have minima at Γ (one valley), at the zone-boundary point k = (0, 0, 0.5) (one valley, 0.04 eV higher), at Γ (one valley, 0.18 eV higher), at a point near k = (0.1, 1, 0.07) (2 valleys, 0.21 eV higher) and further off at other points. Here k is in the reciprocal axes of the conventional cell. Valleys with a barrier of under 15 meV between them count as one.", "The highest power factor is sought among the dopings of 10¹⁷ to 10²¹ per cm³ that give the coefficient the carriers' own sign, and leave the Fermi level within 0.5 eV of the gap. At 900 K it is still rising at one of those limits."]}, "run_times": {"this_property": ["r²SCAN+SOC single point with band energies, 2 runs (24 atoms, 36 k-points): 62 s (bands at 39 k-points) and 2.1 min (bands at 165 k-points) on 16 vCPUs (Intel Xeon).", "BoltzTraP2, band interpolation and Boltzmann transport (24 atoms, 23 bands, 172 irreducible k-points): 9 s on 4 vCPUs (Intel Xeon).", "BoltzTraP2, band interpolation and search for valleys (24 atoms, 23 bands, 172 irreducible k-points): 3 s on 4 vCPUs (Intel Xeon).", "Together these used 52 vCPU-minutes."]}}